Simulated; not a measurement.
{"formula": "C12H18BrN4O3Re", "space_group": "P-1", "property": "electric field gradients and quadrupole couplings", "method": {"name": "r²SCAN+rVV10", "program": "dft", "known_error": "In our tests on 74 crystals, 83 quadrupole couplings of various elements lay typically 10% from the measured ones, and within 25% four times in five, though small ones can be far off."}, "notes": ["The gradients are for atoms at rest. Vzz is the tensor's principal value of largest size. A coupling is the size of eQVzz/h, for the isotope's tabulated quadrupole moment Q (Stone, IAEA, INDC(NDS)-0833, 2021). A site's number counts its element's sites in the structure's order. The gradients are calculated with harder PAW data than usual, which can change the gradients at elements other than Re by about a tenth.", "Spin–orbit coupling is left out, which can move the gradients at and beside Re. In our tests it moved some heavy elements' by next to nothing, and Bi's in Bi₂Se₃ by over half.", "Our tests had no ²H, and no ¹⁴N in a molecule. Where water or a CH₃, NH₃ or NH₄ group turns, a measured coupling is an average, and can be far smaller.", "The remaining notes are on the crystal's structure and ground state.", "In a crystal of molecules, the gap in r²SCAN+rVV10 was typically 35 to 45% narrower than by G₀W₀ in our tests."], "caution": "Some of these results are doubtful; see the notes after them.", "structure": {"cell": {"a": 8.543, "b": 9.008, "c": 10.378, "alpha": 90.13, "beta": 84.39, "gamma": 75.09}, "sites": [["N", "2i", 0.1101, 0.202, 0.1376], ["N", "2i", 0.3212, 0.954, 0.2942], ["N", "2i", 0.3621, 0.3463, 0.1468], ["N", "2i", 0.3626, 0.0882, 0.3166], ["H", "2i", -0.0124, 0.2528, 0.136], ["H", "2i", 0.0148, 0.014, 0.1032], ["H", "2i", 0.0691, 1.0072, 0.3383], ["H", "2i", 0.1233, 0.3711, 0.0008], ["H", "2i", 0.1572, 0.8357, 0.2487], ["H", "2i", 0.1773, 0.1828, 0.9334], ["H", "2i", 0.2254, 0.9787, 0.0589], ["H", "2i", 0.3234, 0.8073, 0.7251], ["H", "2i", 0.2979, 0.1798, 0.6648], ["H", "2i", 0.3266, 0.456, 0.1137], ["H", "2i", 0.2867, 0.8977, 0.5766], ["H", "2i", 0.3789, 0.6612, 0.1904], ["H", "2i", 0.4245, 0.2807, 0.9483], ["H", "2i", 0.4301, 0.1272, 0.0559], ["H", "2i", 0.4802, 0.3338, 0.1654], ["H", "2i", 0.4561, 0.7391, 0.5843], ["H", "2i", 0.4395, 0.4069, 0.7343], ["H", "2i", 0.3695, 0.6366, 0.3601], ["Re", "2i", 0.1849, 0.3116, 0.3083], ["C", "2i", 0.0369, 0.5049, 0.2808], ["C", "2i", 0.0272, 0.263, 0.432], ["C", "2i", 0.1274, 0.0335, 0.1328], ["C", "2i", 0.1608, 0.955, 0.2595], ["C", "2i", 0.1882, 0.2523, 0.0169], ["C", "2i", 0.2605, 0.4058, 0.4458], ["C", "2i", 0.3631, 0.2439, 0.0345], ["C", "2i", 0.3826, 0.8426, 0.6361], ["C", "2i", 0.4197, 0.1127, 0.6761], ["C", "2i", 0.4392, 0.6714, 0.2771], ["C", "2i", 0.4506, 0.8309, 0.2971], ["C", "2i", 0.4785, 0.9529, 0.6642], ["O", "2i", 0.0682, 0.7692, 0.4933], ["O", "2i", 0.0506, 0.3769, 0.736], ["O", "2i", 0.3026, 0.4649, 0.5304], ["Br", "2i", 0.2498, 0.6591, 0.9552]], "relaxed_in": "r²SCAN+rVV10", "starting_structure": "a measured one from the Crystallography Open Database"}, "values": {"sites": {"N1": {"Vzz_1e21_V_per_m2": -5.7, "asymmetry": 0.58, "isotope": "14N", "quadrupole_coupling_size_MHz": 2.82, "highest_NQR_line_MHz": 2.52}, "N2": {"Vzz_1e21_V_per_m2": -7.82, "asymmetry": 0.63, "isotope": "14N", "quadrupole_coupling_size_MHz": 3.87, "highest_NQR_line_MHz": 3.5}, "N3": {"Vzz_1e21_V_per_m2": -4.75, "asymmetry": 0.6, "isotope": "14N", "quadrupole_coupling_size_MHz": 2.35, "highest_NQR_line_MHz": 2.11}, "N4": {"Vzz_1e21_V_per_m2": 7.93, "asymmetry": 0.04, "isotope": "14N", "quadrupole_coupling_size_MHz": 3.92, "highest_NQR_line_MHz": 2.98}, "H1": {"Vzz_1e21_V_per_m2": 2.75, "asymmetry": 0.12, "isotope": "2H", "quadrupole_coupling_size_MHz": 0.19, "highest_NQR_line_MHz": 0.148}, "H2": {"Vzz_1e21_V_per_m2": 2.59, "asymmetry": 0.05, "isotope": "2H", "quadrupole_coupling_size_MHz": 0.179, "highest_NQR_line_MHz": 0.137}, "H3": {"Vzz_1e21_V_per_m2": 2.63, "asymmetry": 0.07, "isotope": "2H", "quadrupole_coupling_size_MHz": 0.182, "highest_NQR_line_MHz": 0.14}, "H4": {"Vzz_1e21_V_per_m2": 2.55, "asymmetry": 0.06, "isotope": "2H", "quadrupole_coupling_size_MHz": 0.176, "highest_NQR_line_MHz": 0.135}, "H5": {"Vzz_1e21_V_per_m2": 2.6, "asymmetry": 0.09, "isotope": "2H", "quadrupole_coupling_size_MHz": 0.18, "highest_NQR_line_MHz": 0.139}, "H6": {"Vzz_1e21_V_per_m2": 2.62, "asymmetry": 0.07, "isotope": "2H", "quadrupole_coupling_size_MHz": 0.181, "highest_NQR_line_MHz": 0.139}, "H7": {"Vzz_1e21_V_per_m2": 2.56, "asymmetry": 0.06, "isotope": "2H", "quadrupole_coupling_size_MHz": 0.177, "highest_NQR_line_MHz": 0.136}, "H8": {"Vzz_1e21_V_per_m2": 2.55, "asymmetry": 0.02, "isotope": "2H", "quadrupole_coupling_size_MHz": 0.176, "highest_NQR_line_MHz": 0.133}, "H9": {"Vzz_1e21_V_per_m2": 2.87, "asymmetry": 0.08, "isotope": "2H", "quadrupole_coupling_size_MHz": 0.198, "highest_NQR_line_MHz": 0.153}, "H10": {"Vzz_1e21_V_per_m2": 2.98, "asymmetry": 0.09, "isotope": "2H", "quadrupole_coupling_size_MHz": 0.206, "highest_NQR_line_MHz": 0.159}, "H11": {"Vzz_1e21_V_per_m2": 2.72, "asymmetry": 0.03, "isotope": "2H", "quadrupole_coupling_size_MHz": 0.188, "highest_NQR_line_MHz": 0.143}, "H12": {"Vzz_1e21_V_per_m2": 2.56, "asymmetry": 0.05, "isotope": "2H", "quadrupole_coupling_size_MHz": 0.177, "highest_NQR_line_MHz": 0.135}, "H13": {"Vzz_1e21_V_per_m2": 2.66, "asymmetry": 0.05, "isotope": "2H", "quadrupole_coupling_size_MHz": 0.184, "highest_NQR_line_MHz": 0.14}, "H14": {"Vzz_1e21_V_per_m2": 2.62, "asymmetry": 0.05, "isotope": "2H", "quadrupole_coupling_size_MHz": 0.181, "highest_NQR_line_MHz": 0.138}, "H15": {"Vzz_1e21_V_per_m2": 3.15, "asymmetry": 0.09, "isotope": "2H", "quadrupole_coupling_size_MHz": 0.217, "highest_NQR_line_MHz": 0.168}, "H16": {"Vzz_1e21_V_per_m2": 2.76, "asymmetry": 0.03, "isotope": "2H", "quadrupole_coupling_size_MHz": 0.191, "highest_NQR_line_MHz": 0.145}, "H17": {"Vzz_1e21_V_per_m2": 2.67, "asymmetry": 0.05, "isotope": "2H", "quadrupole_coupling_size_MHz": 0.185, "highest_NQR_line_MHz": 0.141}, "H18": {"Vzz_1e21_V_per_m2": 2.68, "asymmetry": 0.04, "isotope": "2H", "quadrupole_coupling_size_MHz": 0.185, "highest_NQR_line_MHz": 0.141}, "Re": {"Vzz_1e21_V_per_m2": -4.61, "asymmetry": 0.87, "Vzz_axis": "at 27° to its shortest bond (to C)", "isotope": "187Re", "quadrupole_coupling_size_MHz": 216, "highest_NQR_line_MHz": 58.4}, "C1": {"Vzz_1e21_V_per_m2": -7.28, "asymmetry": 0.0}, "C2": {"Vzz_1e21_V_per_m2": -7.17, "asymmetry": 0.03}, "C3": {"Vzz_1e21_V_per_m2": 2.76, "asymmetry": 0.39}, "C4": {"Vzz_1e21_V_per_m2": 3.56, "asymmetry": 0.29}, "C5": {"Vzz_1e21_V_per_m2": 3.17, "asymmetry": 0.25}, "C6": {"Vzz_1e21_V_per_m2": -7.22, "asymmetry": 0.01}, "C7": {"Vzz_1e21_V_per_m2": 2.98, "asymmetry": 0.26}, "C8": {"Vzz_1e21_V_per_m2": 1.09, "asymmetry": 0.12}, "C9": {"Vzz_1e21_V_per_m2": 1.76, "asymmetry": 0.33}, "C10": {"Vzz_1e21_V_per_m2": 1.33, "asymmetry": 0.32}, "C11": {"Vzz_1e21_V_per_m2": -3.22, "asymmetry": 0.48}, "C12": {"Vzz_1e21_V_per_m2": -2.7, "asymmetry": 0.92}, "O1": {"Vzz_1e21_V_per_m2": 0.79, "asymmetry": 0.79, "isotope": "17O", "quadrupole_coupling_size_MHz": 0.488, "highest_NQR_line_MHz": 0.134}, "O2": {"Vzz_1e21_V_per_m2": 0.38, "asymmetry": 0.73, "isotope": "17O", "quadrupole_coupling_size_MHz": 0.236, "highest_NQR_line_MHz": 0.065}, "O3": {"Vzz_1e21_V_per_m2": 0.5, "asymmetry": 0.17, "isotope": "17O", "quadrupole_coupling_size_MHz": 0.312, "highest_NQR_line_MHz": 0.093}, "Br": {"Vzz_1e21_V_per_m2": 4.87, "asymmetry": 0.73, "isotope": "79Br", "quadrupole_coupling_size_MHz": 36.4, "highest_NQR_line_MHz": 19.7}}}, "ground_state": {"method": "r²SCAN+rVV10", "program": "dft", "energy_above_hull_meV_per_atom": 156, "magnetic_order": "none"}, "notes_on_the_results": {"notes": ["By Löwdin's projections, Re's d orbitals hold 5.83 electrons, and dxy + dx²−y² − (dxz + dyz)/2 − dz² is +0.11, with z along the axis of Vzz. These counts move charge from anions to cations, so they compare only between sites with like neighbours, and to about 0.03 electron. A positive imbalance makes Vzz more positive, but uneven p orbitals, which aren't counted, often outweigh it.", "Where the asymmetry is near 1, Vzz's sign and axis say little.", "The remaining notes are on the crystal's structure and ground state.", "Its volume ends 5% smaller than in the measured structure from which it began. The calculation leaves out thermal and zero-point expansion."]}, "run_times": {"this_property": ["r²SCAN+rVV10 single point with electric field gradients (78 atoms, 60 k-points, 800 eV cutoff): 4.3 min on 16 vCPUs (Intel Xeon).", "r²SCAN+rVV10 single point (78 atoms, 60 k-points): 2.0 min on 16 vCPUs (Intel Xeon).", "Together these used 1.7 vCPU-hours."]}}